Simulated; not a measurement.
{"formula": "BiGaO3", "space_group": "P2_1/c", "property": "band gap under pressure", "method": {"name": "r²SCAN, from cells of slightly less and more volume with the shape and atoms relaxed, at 0 K", "program": "dft", "known_error": "In our tests of r²SCAN on nine mostly stiff crystals without moments, the gap's dE/d ln V was on average 1.0 eV from the measured one and its dE/dP 7 meV per GPa, though a soft crystal's error per GPa can be many times that."}, "notes": ["The slopes leave out spin–orbit coupling, which can change them.", "The remaining notes are on the crystal's structure and ground state.", "With spin–orbit coupling a gap in r²SCAN is usually too narrow, so it needn't be nearer the real one than the gap without."], "caution": "The crystal's structure or ground state is in some doubt; see the notes after the results.", "structure": {"cell": {"a": 7.29, "b": 5.192, "c": 8.456, "beta": 116.82}, "sites": [["Bi", "4e", 0.2073, 0.2255, 0.1151], ["Ga", "4e", 0.4, 0.7411, 0.485], ["O", "4e", 0.1462, 0.6293, 0.4669], ["O", "4e", 0.3239, 0.0815, 0.3893], ["O", "4e", 0.4812, 0.5512, 0.3365]], "relaxed_in": "r²SCAN", "starting_structure": "a calculated one from the Alexandria database"}, "values": {"gap_slope_with_pressure_meV_per_GPa": 94.3, "gap_slope_with_log_volume_eV": -3.97, "least_direct_gap_slope_with_log_volume_eV": -2.57, "hydrostatic_bulk_modulus_GPa": 42.1}, "ground_state": {"method": "r²SCAN", "program": "dft", "energy_above_hull_meV_per_atom": 65, "band_gap_eV": 3.57, "band_gap_with_spin_orbit_eV": 3.34, "magnetic_order": "none"}, "notes_on_the_results": {"notes": ["With 2% less and more volume (steps of 0.02 in ln V), and the shape and atoms relaxed, the pressure changes by +0.91 and −0.78 GPa, which is a bulk modulus of 42.1 GPa. Each 1% of volume changes a by 0.05%, b by 0.17% and c by 0.85%, and the angles too.", "The r²SCAN gap changes by +84 meV when squeezed and by −75 meV when stretched, so dE/d ln V is −3.97 eV and dE/dP is 94.3 meV per GPa.", "The least direct gap changes by +54 meV when squeezed and by −49 meV when stretched, so its dE/d ln V is −2.57 eV and its dE/dP is 61.0 meV per GPa.", "The remaining notes are on the crystal's structure and ground state.", "Another structure of this formula, a measured one (COD 4002370) in space group Pcca, lies 49 meV per atom below the crystal.", "Without spin–orbit coupling, a wide gap in r²SCAN of an oxide of Bi is typically within about 10% of the measured edge of absorption."]}, "run_times": {"this_property": ["r²SCAN relaxation in a fixed cell, 7 runs (20 atoms, 144 k-points): from 12 s (2 steps) to 29 s (6 steps) on 16 vCPUs (AMD EPYC), summing to 2.8 min.", "r²SCAN single point with band energies, 3 runs (20 atoms, 36 k-points, bands at 62 k-points): 9 to 10 s each on 16 vCPUs (AMD EPYC), summing to 29 s.", "Together these used 53 vCPU-minutes."]}}